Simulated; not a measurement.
{"formula": "CsYCuBr5", "space_group": "C2/c", "property": "electric field gradients and quadrupole couplings", "method": {"name": "r²SCAN+rVV10", "program": "dft", "known_error": "In our tests on 74 crystals, 83 quadrupole couplings of various elements lay typically 10% from the measured ones, and within 25% four times in five, though small ones can be far off."}, "notes": ["The gradients are for atoms at rest. Vzz is the tensor's principal value of largest size. A coupling is the size of eQVzz/h, for the isotope's tabulated quadrupole moment Q (Stone, IAEA, INDC(NDS)-0833, 2021). A site's number counts its element's sites in the structure's order.", "The remaining notes are on the crystal's structure and ground state.", "r²SCAN binds monovalent Cu in halides too weakly against divalent Cu and the metal, by 0.3 to 0.5 eV for each Cu atom in our tests against measurement. So it makes the real CuCl, CuBr and CuI unstable, and halides with less Cu too stable.", "r²SCAN+rVV10 puts Cu's and Ag's filled d levels too high, so such a compound's gap is typically 1 to 2 eV too narrow, and can close."], "structure": {"cell": {"a": 9.263, "b": 12.256, "c": 10.345, "beta": 111.1}, "sites": [["Cs", "4e", 0, 0.3604, 0.25], ["Y", "4a", 0, 0, 0], ["Cu", "4e", 0, 0.6898, 0.25], ["Br", "4e", 0, 0.0777, 0.25], ["Br", "8f", 0.1091, 0.2063, 0.6062], ["Br", "8f", 0.2, 0.415, 0.9376]], "relaxed_in": "r²SCAN+rVV10", "starting_structure": "a calculated one from the Alexandria database"}, "values": {"sites": {"Cs": {"Vzz_1e21_V_per_m2": 7.75, "asymmetry": 0.25, "isotope": "133Cs", "quadrupole_coupling_size_MHz": 0.643, "highest_NQR_line_MHz": 0.137}, "Y": {"Vzz_1e21_V_per_m2": -1.92, "asymmetry": 0.19}, "Cu": {"Vzz_1e21_V_per_m2": -1.19, "asymmetry": 0.41, "Vzz_axis": "along c", "isotope": "63Cu", "quadrupole_coupling_size_MHz": 6.35, "highest_NQR_line_MHz": 3.26}, "Br1": {"Vzz_1e21_V_per_m2": 12.7, "asymmetry": 0.34, "isotope": "79Br", "quadrupole_coupling_size_MHz": 94.7, "highest_NQR_line_MHz": 48.3}, "Br2": {"Vzz_1e21_V_per_m2": 15.1, "asymmetry": 0.48, "isotope": "79Br", "quadrupole_coupling_size_MHz": 112, "highest_NQR_line_MHz": 58.3}, "Br3": {"Vzz_1e21_V_per_m2": 17.6, "asymmetry": 0.36, "isotope": "79Br", "quadrupole_coupling_size_MHz": 131, "highest_NQR_line_MHz": 67.1}}}, "ground_state": {"method": "r²SCAN+rVV10", "program": "dft", "energy_above_hull_meV_per_atom": 70, "magnetic_order": "none"}, "notes_on_the_results": {"notes": ["By Löwdin's projections, Cu's d orbitals hold 9.90 electrons, and dxy + dx²−y² − (dxz + dyz)/2 − dz² is +0.01, with z along the axis of Vzz. These counts move charge from anions to cations, so they compare only between sites with like neighbours, and to about 0.03 electron. A positive imbalance makes Vzz more positive, but uneven p orbitals, which aren't counted, often outweigh it."]}, "run_times": {"this_property": ["r²SCAN+rVV10 single point with electric field gradients (16 atoms, 84 k-points): 19 s on 16 vCPUs (Intel Xeon).", "r²SCAN+rVV10 single point (16 atoms, 84 k-points): 18 s on 16 vCPUs (Intel Xeon).", "Together these used 9.9 vCPU-minutes."]}}